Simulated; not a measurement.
{"property": "core-level binding energies and their shifts (XPS)", "surface": "bare TiN(100)", "species": "GaCl3 (gallium trichloride), after a reaction on the surface. It is split into ClGa (bonded to the surface's Ti) and 2 × Cl (bonded to the surface's Ti). Within the adsorbate 2 Ga–Cl bonds opened.", "structure_from": "r²SCAN+rVV10 in our DFT code relaxed it, after a search with a learned potential. That search was for the whole adsorbate and met this product on the way, so other products may lie lower, and the barrier to it wasn't calculated. In that functional it lies at -3.41 eV from the clean slab and the free adsorbate.", "series": ["Core levels of the products of the adsorption of compounds of Ga on bare TiN(100), changing the ligands", "Core levels of the products of the adsorption of the compounds MCl3 on bare TiN(100), changing the central atom M", "Core levels of the products of the adsorption of GaCl3 on the metals, nitrides and oxides that meet in selective deposition, changing the surface"], "slab": "The slab was cut from the bulk crystal, with 4 atomic layers. The lowest 2 are held at the bulk's places. Here its cell has 52 Ti, 52 N, Ga and 3 Cl in all, on 1.16 nm², which makes 0.86 of the added species per nm².", "definition": "A binding energy is the energy that takes one electron out of that atom's core shell, with the other electrons relaxed and the nuclei held, as in the main line of an X-ray photoelectron spectrum (XPS). It counts from the Fermi level. For a shift from a gas, the clean face's work function is added. A shift is this line less the other, so that a positive one is a higher binding energy. Its initial-state part is the change in the depth of the shell's Kohn–Sham level without a hole, and its final-state part is the rest, which is negative where the hole is better screened. Satellites, multiplets and vibrations are left out.", "method": "Plane-wave PAW DFT in VASP 6.6.1, in r²SCAN, RPBE and PBEsol, all on that one structure, with a cutoff of 450 eV, real-space projectors, Gaussian smearing of 0.15 eV, a Γ-centred 3×3 mesh, and the Coulomb kernel cut off across the vacuum. The PAW files are Ti_sv, N_GW, Ga_d and Cl_GW. Each energy is the difference of two self-consistent total energies, with and without the hole (ΔSCF). The hole is spherical and has no spin, and the rest of the core is frozen. The runs have no spin. The electron goes to the Fermi level. Our own classical correction, for a charge and its mirror image with the calculated dipole, takes out the repulsion of the hole's periodic images. Charges are Bader's, from critic2, and count the hole's own. They're only a rough guide to a shift, since a hole makes its atom's basin swell, and the border between two atoms of one element moves easily. So a species' gain of Bader electrons overstates what the hole draws from the slab, most of all where its atom is bonded to the surface. A bond here is a distance within about 0.4 Å of the sum of two covalent radii.", "scale": "The calculation gives only differences, so each functional is made to match one measured line of each element, which no shift depends on: Ga 2p3/2 at 1116.4 eV from the Fermi level in gallium (as given by the X-Ray Data Booklet); Cl 2p3/2 at 207.39 eV in HCl gas (as given by Beach, 1985); Ti 2p3/2 at 453.8 eV from the Fermi level in titanium (as given by the X-Ray Data Booklet); N 1s at 405.52 eV in NH3 gas (as given by Jana and Herbert, 2023).", "known_errors": "Our lab check was on faces of metals, clean and with atoms or small molecules. r²SCAN missed 19 measured shifts of the substrate's own top atoms by 0.07 eV on average, or 20% of their mean size (RPBE by 0.06 eV and PBEsol by 0.06 eV), and by 0.1 at most, and had the right sign in 15 of the 15 of 0.2 eV or more. It missed 34 binding energies by 0.20 eV on average, or 0.05% (RPBE by 0.26 eV and PBEsol by 0.27 eV), and by 0.7 at most. In a change of those from one species or surface to another it missed by 0.29 eV, or 23% of the changes' mean size. That met our own marks. It had no case like this one, with such a species on this sort of substrate, so these values' errors may be larger. The scale of Ga and Ti is set in a metallic crystal, and carries over to other materials less well. On such scales r²SCAN's binding energies of gases were off from measurements by -0.1 to +0.1 eV for Sn, -1.2 to -0.3 eV for Ti, -1.1 to -0.3 eV for Cr, +0.3 to +0.4 eV for Fe and +0.2 to +0.9 eV for Co (at most 0.3%), and no other element was tested. A distance between such a line and another element's has that error too, and shifts between like compounds should be surer. On the molecules by which we chose the PAW files, r²SCAN's shifts differed on average from those of all-electron PySCF, whose whole core relaxes, by 0.04 eV for Ga (2%; 4 molecules; 0.29 eV in the final-state part alone), 0.09 eV for Cl (3%; 7 molecules; 0.03 eV in the final-state part alone), 0.09 eV for Ti (3%; 3 molecules; 0.10 eV in the final-state part alone) and 0.04 eV for N (1%; 8 molecules; 0.02 eV in the final-state part alone). In tests on Al, Cu or Ru, a line moved by 0.02 eV on average and 0.07 at most with the holes twice as far apart, at the same coverage (6 holes, in PBEsol); by 0.01 eV on average and 0.02 at most with a finer k-mesh (6 holes, in PBEsol); by 0.04 eV on average and 0.14 at most with a cutoff of 600 eV and exact projectors (6 holes, in r²SCAN). At the top of a tall species the holes' distance moved one by 0.11 eV. No thicker slab of a metal was tested. No shift of a surface species from a free molecule was checked against measurements, and such a one also has the error of the face's vacuum level. The lines are for this coverage, and include the field of the species in the other cells. In three PBEsol tests outside metals, a quarter of the coverage moved a line by 0.14 to 0.37 eV, or 14 to 27% of the species' change to the vacuum level. A line also depends on its structure: bonds 0.02 Å shorter moved one molecule's Hf 4f by 0.22 eV.", "substrate": {"about": "Its own lines are of a hole in a supercell of 128 atoms of the bulk crystal, at the slab's calculated lattice. The scales' crystals have lattices of their own, so even a pure metal's line can differ a little from the one that sets its scale.", "binding_energy_eV": {"Ti 2p3/2": {"r²SCAN": 454.73, "RPBE": 454.75, "PBEsol": 454.76}, "N 1s": {"r²SCAN": 397.22, "RPBE": 397.22, "PBEsol": 397.43}}, "clean_face's_work_function_eV": {"r²SCAN": 2.71, "RPBE": 2.63, "PBEsol": 2.91}, "work_function_with_the_species_in_r²SCAN_eV": 4.18}, "lines": [{"line": "Ga 2p3/2", "atom": "Ga1", "which_is": "Ga in ClGa, bonded to Cl", "atoms_like_it_with_itself": 1, "bond_lengths_ang": {"Cl": [2.51]}, "height_over_the_clean_face's_outermost_heavy_atom_ang": 3.9, "binding_energy_eV": {"r²SCAN": 1117.93, "RPBE": 1117.77, "PBEsol": 1117.71}, "in_r²SCAN": {"bader_charge_without_and_with_the_hole_e": [0.69, 0.9], "species'_gain_of_bader_electrons_with_the_hole": 0.66, "correction_for_the_hole's_images_already_included_eV": -0.04}}, {"line": "Cl 2p3/2", "atom": "Cl2", "which_is": "Cl in ClGa, bonded to Ga, and to Ti of the surface", "atoms_like_it_with_itself": 1, "bond_lengths_ang": {"Ga": [2.51], "surface Ti": [2.49]}, "height_over_the_clean_face's_outermost_heavy_atom_ang": 2.4, "binding_energy_eV": {"r²SCAN": 198.64, "RPBE": 198.59, "PBEsol": 198.57}, "in_r²SCAN": {"bader_charge_without_and_with_the_hole_e": [-0.7, -0.03], "species'_gain_of_bader_electrons_with_the_hole": 0.36, "correction_for_the_hole's_images_already_included_eV": -0.08}}, {"line": "Cl 2p3/2", "atom": "Cl3", "which_is": "Cl, bonded to Ti of the surface", "atoms_like_it_with_itself": 2, "bond_lengths_ang": {"surface Ti": [2.44]}, "height_over_the_clean_face's_outermost_heavy_atom_ang": 2.4, "binding_energy_eV": {"r²SCAN": 198.47, "RPBE": 198.43, "PBEsol": 198.42}, "in_r²SCAN": {"bader_charge_without_and_with_the_hole_e": [-0.71, -0.04], "species'_gain_of_bader_electrons_with_the_hole": 0.36, "correction_for_the_hole's_images_already_included_eV": -0.07}}, {"line": "Ti 2p3/2", "atom": "Ti4", "which_is": "surface Ti bonded to 5 N, and to Cl of the species", "atoms_like_it_with_itself": 3, "bond_lengths_ang": {"N": [2.11, 2.12, 2.13, 2.13, 2.13], "species Cl": [2.44]}, "height_over_the_clean_face's_outermost_heavy_atom_ang": 0.0, "binding_energy_eV": {"r²SCAN": 455.13, "RPBE": 455.09, "PBEsol": 455.08}, "shifts": [{"from": "the substrate's own line", "eV": {"r²SCAN": 0.4, "RPBE": 0.33, "PBEsol": 0.33}, "initial-state_part_in_r²SCAN_eV": 0.51, "final-state_part_in_r²SCAN_eV": -0.11}], "in_r²SCAN": {"bader_charge_without_and_with_the_hole_e": [1.91, 1.53], "range_of_the_like_atoms'_initial-state_shifts_from_this_one_eV": [-0.08, 0.0], "correction_for_the_hole's_images_already_included_eV": 0.0}}], "agreement_of_the_functionals": {"shifts_whose_sign_they_agree_on": 1, "shifts_whose_sign_they_disagree_on": 0, "their_mean_span": "0.07 eV, or 19% of the shifts' mean size"}, "clean_face's_top_atoms'_binding_energies_in_r²SCAN_eV": ["Ti bonded to 5 N, 0.2 Å deep: 454.80", "Ti bonded to 6 N, 2.2 Å deep: 454.55"], "structure": {"about": "In Å, with z along the outward normal. The atoms with lines are numbered, and the rest of the species and the slab's nearest atoms follow.", "cell_ang": [[10.77, 0.0, 0.0], [0.0, 10.77, 0.0], [0.0, 0.0, 21.0]], "atoms": ["Ga1 0.00 0.00 0.00", "Cl2 -2.02 -0.40 -1.44", "Cl3 0.31 2.23 -1.43", "Ti4 0.93 -1.96 -3.87", "Cl 1.15 -1.94 -1.43", "N 0.52 0.10 -3.93", "N -1.15 -2.40 -3.93", "N 0.93 -1.96 -6.00", "N 1.35 -4.05 -3.92", "N 3.02 -1.55 -3.95", "Ti 0.11 2.17 -3.87", "Ti -1.57 -0.31 -3.89", "Ti -0.72 -4.45 -4.03", "Ti 2.59 0.52 -4.03", "Ti 3.41 -3.62 -4.03", "Ti -1.12 -2.36 -6.03", "Ti 0.50 0.10 -6.02", "Ti 1.34 -4.02 -6.04", "Ti 2.98 -1.56 -6.05", "N -3.65 -0.73 -3.96", "N 2.20 2.59 -3.94", "N -0.31 -6.51 -3.92", "N -1.98 1.77 -3.93"]}, "run_times": ["the ground state of a slab in VASP, in PBEsol and then RPBE and then r²SCAN (108 atoms): 3,419 s on 16 vCPUs (AMD EPYC).", "a core hole of a slab in VASP, in PBEsol and then RPBE and then r²SCAN, 4 runs (108 atoms): 2,273 to 3,762 s each on 16 vCPUs (AMD EPYC, Intel Xeon)."]}